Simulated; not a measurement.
{"series": "recombinative desorption, as the site changes (reaction: CH₃* + H* → CH₄(g); crystal: Ge; face: (001)-2×1; cover of the other sites: H)", "what_changes": "the site", "about": "These values are gathered from the members' own records, and the series may have further members that aren't given here. A pair of members is compared in the methods that have both. The methods disagree on it if two put it in opposite orders, each by more than any stated margin, and it's otherwise too close to tell if one is within that margin. Signs are counted likewise. A percentage is null where the mean size is within the margin. Agreement between methods doesn't show that they're right.", "quantities": [{"quantity": "the barrier from the lowest earlier minimum on the surface to the saddle, in eV", "methods_and_checks": ["Plane-wave PAW DFT on slabs in the DFT code, with no zero-point terms. A learned potential proposed the structures, r²SCAN+rVV10 converged them, and any other method is a single point on those. This sort of step missed our check against measurements. Against 6 measured barriers to the desorption of H₂ from Si, Ge and diamond, and of HCl and HBr from Ge, with zero-point terms added and the lowest of our mechanisms for each, r²SCAN+rVV10 was off by 0.33 eV on average (15% of their mean size), and too high in 4. On the same structures the error was 0.34 eV (15%) in HSE06-D3(BJ), 0.43 eV (19%) in rev-vdW-DF2, 0.49 eV (21%) in RPBE. Of 8 differences over 0.3 eV between those cases, r²SCAN+rVV10 had the right sign in 8, and was off by 0.63 eV (39%) on average. Most of the references rest on desorption peaks with an assumed prefactor, and are uncertain by about 15%. The largest misses, on diamond, are each for one mechanism. RPBE has no dispersion term, so can put a state that dispersion binds, as it does a large adsorbed molecule, far too high. The methods' agreement is therefore also counted without it. A value “on a cluster” is a hybrid's on the slab, corrected to the named method on a cluster that is cut from it, and so isn't independent of that hybrid's."], "members": [{"member": "at facing atoms of two dimer rows (Ge–CH₃ and Ge–H)", "r²SCAN+rVV10": 2.26, "HSE06-D3(BJ)": 2.41, "rev-vdW-DF2": 1.97, "RPBE": 2.15, "ωB97M-V on a cluster": 2.95}, {"member": "at neighbouring atoms of two dimers in one row (Ge–CH₃ and Ge–H)", "r²SCAN+rVV10": 2.55, "HSE06-D3(BJ)": 2.64, "rev-vdW-DF2": 2.22, "RPBE": 2.29, "ωB97M-V on a cluster": 2.94}, {"member": "at the two atoms of one dimer (Ge–CH₃ and Ge–H)", "r²SCAN+rVV10": 2.4, "HSE06-D3(BJ)": 2.45, "rev-vdW-DF2": 2.14, "RPBE": 2.2, "ωB97M-V on a cluster": 2.74}], "agreement": {"margin": 0.03, "all methods but RPBE and ωB97M-V on a cluster": {"on_each_member's_sign": {"agree": 3, "disagree": 0}, "on_each_pair's_order": {"agree": 3, "disagree": 0}}, "all methods": {"on_each_member's_sign": {"agree": 3, "disagree": 0}, "on_each_pair's_order": {"agree": 1, "disagree": 1, "too_close_to_tell": 1}}, "HSE06-D3(BJ) against r²SCAN+rVV10": {"on_each_member's_sign": {"agree": 3, "disagree": 0}, "on_each_pair's_order": {"agree": 3, "disagree": 0}, "mean_difference": 0.0967, "mean_absolute_difference_as_percent_of_the_mean_size": 4.0, "mean_absolute_difference_in_changes_between_members_as_percent_of_their_mean_size": 34.5}, "rev-vdW-DF2 against r²SCAN+rVV10": {"on_each_member's_sign": {"agree": 3, "disagree": 0}, "on_each_pair's_order": {"agree": 3, "disagree": 0}, "mean_difference": -0.293, "mean_absolute_difference_as_percent_of_the_mean_size": 12.2, "mean_absolute_difference_in_changes_between_members_as_percent_of_their_mean_size": 24.1}, "RPBE against r²SCAN+rVV10": {"on_each_member's_sign": {"agree": 3, "disagree": 0}, "on_each_pair's_order": {"agree": 3, "disagree": 0}, "mean_difference": -0.19, "mean_absolute_difference_as_percent_of_the_mean_size": 7.9, "mean_absolute_difference_in_changes_between_members_as_percent_of_their_mean_size": 51.7}, "ωB97M-V on a cluster against r²SCAN+rVV10": {"on_each_member's_sign": {"agree": 3, "disagree": 0}, "on_each_pair's_order": {"agree": 1, "disagree": 1, "too_close_to_tell": 1}, "mean_difference": 0.473, "mean_absolute_difference_as_percent_of_the_mean_size": 19.7, "mean_absolute_difference_in_changes_between_members_as_percent_of_their_mean_size": 120.7}}}, {"quantity": "the largest rise on the whole way from the reactants to the products, any desorption included, in eV", "methods_and_checks": ["Plane-wave PAW DFT on slabs in the DFT code, with no zero-point terms. A learned potential proposed the structures, r²SCAN+rVV10 converged them, and any other method is a single point on those. This sort of step missed our check against measurements. Against 6 measured barriers to the desorption of H₂ from Si, Ge and diamond, and of HCl and HBr from Ge, with zero-point terms added and the lowest of our mechanisms for each, r²SCAN+rVV10 was off by 0.33 eV on average (15% of their mean size), and too high in 4. On the same structures the error was 0.34 eV (15%) in HSE06-D3(BJ), 0.43 eV (19%) in rev-vdW-DF2, 0.49 eV (21%) in RPBE. Of 8 differences over 0.3 eV between those cases, r²SCAN+rVV10 had the right sign in 8, and was off by 0.63 eV (39%) on average. Most of the references rest on desorption peaks with an assumed prefactor, and are uncertain by about 15%. The largest misses, on diamond, are each for one mechanism. RPBE has no dispersion term, so can put a state that dispersion binds, as it does a large adsorbed molecule, far too high. The methods' agreement is therefore also counted without it. A value “on a cluster” is a hybrid's on the slab, corrected to the named method on a cluster that is cut from it, and so isn't independent of that hybrid's."], "members": [{"member": "at facing atoms of two dimer rows (Ge–CH₃ and Ge–H)", "r²SCAN+rVV10": 2.26, "HSE06-D3(BJ)": 2.41, "rev-vdW-DF2": 1.97, "RPBE": 2.15, "ωB97M-V on a cluster": 2.95}, {"member": "at neighbouring atoms of two dimers in one row (Ge–CH₃ and Ge–H)", "r²SCAN+rVV10": 2.55, "HSE06-D3(BJ)": 2.64, "rev-vdW-DF2": 2.22, "RPBE": 2.29, "ωB97M-V on a cluster": 2.94}, {"member": "at the two atoms of one dimer (Ge–CH₃ and Ge–H)", "r²SCAN+rVV10": 2.4, "HSE06-D3(BJ)": 2.45, "rev-vdW-DF2": 2.14, "RPBE": 2.2, "ωB97M-V on a cluster": 2.74}], "agreement": {"margin": 0.03, "all methods but RPBE and ωB97M-V on a cluster": {"on_each_member's_sign": {"agree": 3, "disagree": 0}, "on_each_pair's_order": {"agree": 3, "disagree": 0}}, "all methods": {"on_each_member's_sign": {"agree": 3, "disagree": 0}, "on_each_pair's_order": {"agree": 1, "disagree": 1, "too_close_to_tell": 1}}, "HSE06-D3(BJ) against r²SCAN+rVV10": {"on_each_member's_sign": {"agree": 3, "disagree": 0}, "on_each_pair's_order": {"agree": 3, "disagree": 0}, "mean_difference": 0.0967, "mean_absolute_difference_as_percent_of_the_mean_size": 4.0, "mean_absolute_difference_in_changes_between_members_as_percent_of_their_mean_size": 34.5}, "rev-vdW-DF2 against r²SCAN+rVV10": {"on_each_member's_sign": {"agree": 3, "disagree": 0}, "on_each_pair's_order": {"agree": 3, "disagree": 0}, "mean_difference": -0.293, "mean_absolute_difference_as_percent_of_the_mean_size": 12.2, "mean_absolute_difference_in_changes_between_members_as_percent_of_their_mean_size": 24.1}, "RPBE against r²SCAN+rVV10": {"on_each_member's_sign": {"agree": 3, "disagree": 0}, "on_each_pair's_order": {"agree": 3, "disagree": 0}, "mean_difference": -0.19, "mean_absolute_difference_as_percent_of_the_mean_size": 7.9, "mean_absolute_difference_in_changes_between_members_as_percent_of_their_mean_size": 51.7}, "ωB97M-V on a cluster against r²SCAN+rVV10": {"on_each_member's_sign": {"agree": 3, "disagree": 0}, "on_each_pair's_order": {"agree": 1, "disagree": 1, "too_close_to_tell": 1}, "mean_difference": 0.473, "mean_absolute_difference_as_percent_of_the_mean_size": 19.7, "mean_absolute_difference_in_changes_between_members_as_percent_of_their_mean_size": 120.7}}}, {"quantity": "the reaction energy, in eV", "methods_and_checks": ["Plane-wave PAW DFT on slabs in the DFT code, with no zero-point terms. A learned potential proposed the structures, r²SCAN+rVV10 converged them, and any other method is a single point on those. This sort of step missed our check against measurements. Against 6 measured barriers to the desorption of H₂ from Si, Ge and diamond, and of HCl and HBr from Ge, with zero-point terms added and the lowest of our mechanisms for each, r²SCAN+rVV10 was off by 0.33 eV on average (15% of their mean size), and too high in 4. On the same structures the error was 0.34 eV (15%) in HSE06-D3(BJ), 0.43 eV (19%) in rev-vdW-DF2, 0.49 eV (21%) in RPBE. Of 8 differences over 0.3 eV between those cases, r²SCAN+rVV10 had the right sign in 8, and was off by 0.63 eV (39%) on average. Most of the references rest on desorption peaks with an assumed prefactor, and are uncertain by about 15%. The largest misses, on diamond, are each for one mechanism. RPBE has no dispersion term, so can put a state that dispersion binds, as it does a large adsorbed molecule, far too high. The methods' agreement is therefore also counted without it. A value “on a cluster” is a hybrid's on the slab, corrected to the named method on a cluster that is cut from it, and so isn't independent of that hybrid's."], "members": [{"member": "at facing atoms of two dimer rows (Ge–CH₃ and Ge–H)", "r²SCAN+rVV10": 1.33, "HSE06-D3(BJ)": 1.39, "rev-vdW-DF2": 1.16, "RPBE": 0.84}, {"member": "at neighbouring atoms of two dimers in one row (Ge–CH₃ and Ge–H)", "r²SCAN+rVV10": 1.3, "HSE06-D3(BJ)": 1.32, "rev-vdW-DF2": 0.87, "RPBE": 0.6, "ωB97M-V on a cluster": 1.44}, {"member": "at the two atoms of one dimer (Ge–CH₃ and Ge–H)", "r²SCAN+rVV10": 1.05, "HSE06-D3(BJ)": 1.05, "rev-vdW-DF2": 0.67, "RPBE": 0.37, "ωB97M-V on a cluster": 1.15}], "agreement": {"margin": 0.03, "all methods but RPBE and ωB97M-V on a cluster": {"on_each_member's_sign": {"agree": 3, "disagree": 0}, "on_each_pair's_order": {"agree": 2, "disagree": 0, "too_close_to_tell": 1}}, "all methods": {"on_each_member's_sign": {"agree": 3, "disagree": 0}, "on_each_pair's_order": {"agree": 2, "disagree": 0, "too_close_to_tell": 1}}, "HSE06-D3(BJ) against r²SCAN+rVV10": {"on_each_member's_sign": {"agree": 3, "disagree": 0}, "on_each_pair's_order": {"agree": 2, "disagree": 0, "too_close_to_tell": 1}, "mean_difference": 0.0267, "mean_absolute_difference_as_percent_of_the_mean_size": 2.2, "mean_absolute_difference_in_changes_between_members_as_percent_of_their_mean_size": 21.4}, "rev-vdW-DF2 against r²SCAN+rVV10": {"on_each_member's_sign": {"agree": 3, "disagree": 0}, "on_each_pair's_order": {"agree": 2, "disagree": 0, "too_close_to_tell": 1}, "mean_difference": -0.327, "mean_absolute_difference_as_percent_of_the_mean_size": 26.6, "mean_absolute_difference_in_changes_between_members_as_percent_of_their_mean_size": 92.9}, "RPBE against r²SCAN+rVV10": {"on_each_member's_sign": {"agree": 3, "disagree": 0}, "on_each_pair's_order": {"agree": 2, "disagree": 0, "too_close_to_tell": 1}, "mean_difference": -0.623, "mean_absolute_difference_as_percent_of_the_mean_size": 50.8, "mean_absolute_difference_in_changes_between_members_as_percent_of_their_mean_size": 75.0}, "ωB97M-V on a cluster against r²SCAN+rVV10": {"on_each_member's_sign": {"agree": 2, "disagree": 0}, "on_each_pair's_order": {"agree": 1, "disagree": 0}, "mean_difference": 0.12, "mean_absolute_difference_as_percent_of_the_mean_size": 10.2, "mean_absolute_difference_in_changes_between_members_as_percent_of_their_mean_size": 16.0}}}]}